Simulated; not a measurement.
{"material": "amorphous Al₁O₁.₂₉N₀.₁₄ on monolayer MoS₂", "family": "amorphous insulators on monolayer channels", "design": {"channel": "MoS2", "host": "Al", "guest": null, "share": 0.1, "nitrogen": 0.1}, "what": "one periodic stack of amorphous Al₁O₁.₂₉N₀.₁₄ and monolayer MoS₂, with two interfaces", "formula": "Al57Mo12H8N9O76S24", "method": "A stack is periodic, with one perfect trigonal prismatic sheet of 12 formula units between the two faces of a film of the insulator. The film was melted and quenched alone by the learned potential PET-MAD, with every mass set to 25 u, and four hydrogens on each face, which extra anions balance (two H₂O in an oxide). Restraints kept it within 21 Å, the anions apart, and each hydrogen on an anion near its face. That potential, with D3's dispersion, laid the sheet on the film and set the stack's height. Then r²SCAN+rVV10 relaxed its atoms for up to about eight steps at Γ, and r²SCAN at one other k-point lined up the sheet and the film's middle by the potentials at their atoms. The insulator's edges are medians over 6 cells of the glass alone, which PET-MAD quenched and r²SCAN relaxed. They are from PBE0 with 1/ε∞ of exact exchange, in one snapshot of PET-MAD's zero-point and 300 K vibrations. The sheet is cut from the 2H crystal, as r²SCAN+rVV10 relaxes that. Its edges are the free sheet's in HSE06, each moved as spin–orbit coupling moves r²SCAN's. The code is our DFT code, but for the crystal, the spin–orbit shifts and the glass's ε∞, which are VASP's.", "check_against_measurements": {"summary": "This method failed its check, against 20 barriers for holes by photoemission on MoS₂ and WS₂ of one or more layers. A change of insulator was 1.31 eV off (root mean square), where 0.5 was allowed and predicting no change gives 1.28. The values were 1.0 eV off, and the worst, one each of TiO₂ and ZnO, 2.5 eV. Three changes of channel on silica were 0.95 eV off, against 0.57. Six conduction edges by internal photoemission were from 0.4 eV too low to 1.4 eV too high. These figures are from before hydrogen was tethered to the anions in the melt. The channel's gap, which the barrier for electrons subtracts, is unchecked, as are the density, the permittivity and the bonds.", "properties": {}}, "caveats": ["The barriers rest on the dipoles of the film's faces, which the potential and the assumed amount of hydrogen set, and the standard errors leave that out. The potential feels no long-range field, and nothing keeps a film unpolarised. So a stack's barriers are for the film's middle, between faces whose own can differ by 2 eV. An insulator that is grown on a sheet may meet it quite differently, and its screening of the sheet's gap isn't included.", "A stack has a gap if r²SCAN gives it over 0.3 eV at its one k-point. The others are averaged in, and the mean is unsound if they are the majority.", "By our own rule, a cell is partly crystallised if its cations' strongest Bragg peak is over half a perfect crystal's. Glassy ones have 0.15 to 0.4 of it, and some lie between.", "The hybrid's gaps of these glasses can miss those of real films by about 2 eV either way. Silica's is 9.9 eV against a measured 8.9 (Afanas'ev and Stesmans, 2000).", "The quick quench leaves defects in some films, such as molecules of water, or silicon with under four anions."], "against_photoemission": "This very pair wasn't compared. In the check's Al₂O₃ on monolayer MoS₂, the insulator's conduction edge over the channel's valence edge is 0.31 eV above one group's measured value, and the barrier for holes is 0.61 eV below one group's measured value. In the check's Al₂O₃ on multilayer MoS₂, the barrier for holes is within 0.1 eV of the median of 2 series of measurements (whose values span 0.0 eV). Nitrogen moves the valence edge, and this design may miss by another amount.", "this_stack": {"electron_barrier_ev": 1.97, "hole_barrier_ev": 2.422, "r2scan_gap_at_one_k_point_ev": 1.4}, "mean_of_all_stacks": {"electron_barrier_ev": 2.194, "hole_barrier_ev": 2.197, "percent_with_a_gap": 100.0}, "partly_crystallised": false, "strongest_bragg_peak_of_the_cations": 0.358, "closest_pair_across_without_hydrogen": {"atoms": "S–O", "angstrom": 3.27}, "hydrogens_on_no_anion": 0, "oxygens_with_two_or_more_hydrogens": 0, "quench_ps": 13.8, "structure_from_learned_potential": {"lattice_angstrom": [[11.0, 0.0, 0.0], [-5.5, 9.526, 0.0], [0.0, 0.0, 26.284]], "sites_fractional": [["Mo", 0.1689, 0.666, 0.0522], ["S", 0.8358, 0.334, 0.9939], ["S", 0.8362, 0.3331, 0.1119], ["Mo", 0.3358, 0.0003, 0.0519], ["S", 0.0021, 0.6652, 0.9931], ["S", 0.0028, 0.667, 0.1115], ["Mo", 0.1684, 0.1649, 0.0518], ["S", 0.8361, 0.8325, 0.9925], ["S", 0.8363, 0.8328, 0.1109], ["Mo", 0.3363, 0.4987, 0.0522], ["S", 0.0015, 0.1656, 0.9925], ["S", 0.0011, 0.1646, 0.1107], ["Mo", 0.5028, 0.8325, 0.0525], ["S", 0.1693, 0.4993, 0.993], ["S", 0.1684, 0.4983, 0.111], ["Mo", 0.5028, 0.3321, 0.0523], ["S", 0.169, 0.9988, 0.9925], ["S", 0.1686, 0.9992, 0.111], ["Mo", 0.6705, 0.6655, 0.0517], ["S", 0.3364, 0.3324, 0.993], ["S", 0.3351, 0.3319, 0.1113], ["Mo", 0.8353, 0.9984, 0.0517], ["S", 0.503, 0.6658, 0.9932], ["S", 0.5045, 0.6654, 0.1108], ["Mo", 0.6691, 0.1663, 0.0526], ["S", 0.3363, 0.8329, 0.9932], ["S", 0.3354, 0.8343, 0.1109], ["Mo", 0.8355, 0.4991, 0.0526], ["S", 0.5028, 0.1664, 0.9934], ["S", 0.5016, 0.1659, 0.1115], ["Mo", 0.0025, 0.8327, 0.0518], ["S", 0.6695, 0.4981, 0.9931], ["S", 0.6688, 0.4994, 0.1114], ["Mo", 0.0013, 0.3317, 0.0521], ["S", 0.6683, 0.9987, 0.9937], ["S", 0.6697, 0.9991, 0.1114], ["O", 0.7329, 0.1733, 0.6037], ["Al", 0.4183, 0.7817, 0.5347], ["O", 0.7681, 0.5979, 0.7046], ["N", 0.0893, 0.6009, 0.3613], ["Al", 0.4412, 0.6309, 0.4417], ["O", 0.3472, 0.7441, 0.2995], ["O", 0.9916, 0.1989, 0.4557], ["O", 0.8665, 0.3126, 0.3978], ["Al", 0.8835, 0.7614, 0.7345], ["O", 0.1691, 0.6748, 0.8235], ["O", 0.6224, 0.7141, 0.4592], ["O", 0.0333, 0.5987, 0.6648], ["O", 0.1962, 0.0312, 0.242], ["Al", 0.7521, 0.3333, 0.5726], ["O", 0.5077, 0.065, 0.6951], ["O", 0.0819, 0.7341, 0.2806], ["Al", 0.1638, 0.8853, 0.5433], ["Al", 0.7475, 0.3673, 0.3659], ["O", 0.7205, 0.4117, 0.8334], ["Al", 0.005, 0.0922, 0.693], ["O", 0.2672, 0.5498, 0.6517], ["Al", 0.4553, 0.648, 0.6326], ["O", 0.4261, 0.6195, 0.3754], ["Al", 0.0312, 0.0598, 0.4668], ["Al", 0.3532, 0.4016, 0.7927], ["Al", 0.498, 0.7757, 0.3359], ["O", 0.1804, 0.4226, 0.4085], ["O", 0.7896, 0.7904, 0.7898], ["O", 0.4837, 0.283, 0.4659], ["O", 0.2535, 0.7821, 0.5453], ["O", 0.8187, 0.4313, 0.3076], ["O", 0.9861, 0.9425, 0.3135], ["Al", 0.4855, 0.9029, 0.7012], ["O", 0.9658, 0.3429, 0.8255], ["O", 0.3875, 0.0142, 0.4417], ["Al", 0.3707, 0.2159, 0.5175], ["O", 0.5332, 0.529, 0.8055], ["O", 0.1475, 0.1322, 0.6514], ["Al", 0.1262, 0.3369, 0.2703], ["Al", 0.1828, 0.332, 0.4637], ["Al", 0.2967, 0.4318, 0.3539], ["O", 0.5639, 0.2175, 0.3645], ["O", 0.8037, 0.3417, 0.5066], ["Al", 0.6987, 0.8537, 0.693], ["Al", 0.0446, 0.226, 0.8121], ["O", 0.0309, 0.3355, 0.6611], ["Al", 0.7571, 0.0763, 0.7634], ["O", 0.3661, 0.3359, 0.5701], ["Al", 0.9927, 0.548, 0.2989], ["O", 0.0193, 0.7122, 0.7518], ["Al", 0.2018, 0.7242, 0.4758], ["O", 0.7056, 0.1928, 0.7781], ["Al", 0.708, 0.8868, 0.4869], ["Al", 0.0999, 0.8012, 0.8102], ["N", 0.5606, 0.846, 0.646], ["O", 0.3179, 0.7949, 0.7329], ["O", 0.3547, 0.4301, 0.7263], ["O", 0.8759, 0.0608, 0.8047], ["O", 0.3038, 0.4752, 0.2869], ["O", 0.5763, 0.305, 0.5487], ["Al", 0.2206, 0.9633, 0.4149], ["N", 0.3873, 0.7602, 0.4648], ["O", 0.0798, 0.9527, 0.779], ["O", 0.8636, 0.0284, 0.6038], ["O", 0.6584, 0.8121, 0.3155], ["Al", 0.8933, 0.8878, 0.6119], ["O", 0.4781, 0.0634, 0.2707], ["Al", 0.0465, 0.4674, 0.4047], ["N", 0.2528, 0.941, 0.3466], ["O", 0.9808, 0.8043, 0.8566], ["Al", 0.2377, 0.0821, 0.815], ["O", 0.0665, 0.5454, 0.4692], ["O", 0.4701, 0.2581, 0.644], ["O", 0.3671, 0.4731, 0.4786], ["O", 0.1112, 0.0425, 0.4096], ["O", 0.9984, 0.8175, 0.5754], ["O", 0.1369, 0.5117, 0.7438], ["Al", 0.4518, 0.0476, 0.3356], ["N", 0.7271, 0.1891, 0.8915], ["O", 0.3831, 0.2574, 0.8096], ["Al", 0.1843, 0.401, 0.7066], ["O", 0.8355, 0.102, 0.7001], ["O", 0.2792, 0.0648, 0.5628], ["O", 0.0872, 0.2289, 0.2196], ["Al", 0.3466, 0.8071, 0.8036], ["O", 0.5639, 0.3642, 0.7345], ["Al", 0.841, 0.1431, 0.4154], ["Al", 0.5774, 0.2407, 0.695], ["O", 0.5032, 0.9278, 0.3663], ["O", 0.4032, 0.6309, 0.5666], ["Al", 0.5519, 0.51, 0.7057], ["O", 0.1405, 0.3891, 0.526], ["Al", 0.05, 0.0931, 0.3534], ["O", 0.3719, 0.3381, 0.3767], ["Al", 0.6737, 0.3937, 0.4834], ["Al", 0.9423, 0.9411, 0.8215], ["O", 0.7654, 0.5859, 0.5002], ["N", 0.7582, 0.4967, 0.6025], ["Al", 0.8134, 0.8625, 0.3453], ["O", 0.4633, 0.7483, 0.816], ["Al", 0.7404, 0.6411, 0.4359], ["Al", 0.2959, 0.1767, 0.6177], ["O", 0.8742, 0.0416, 0.3723], ["O", 0.6823, 0.0124, 0.4474], ["Al", 0.5774, 0.3878, 0.8018], ["Al", 0.5052, 0.3212, 0.4002], ["O", 0.8328, 0.7651, 0.3919], ["O", 0.0869, 0.4803, 0.2614], ["O", 0.7392, 0.7472, 0.5872], ["O", 0.9702, 0.4434, 0.5803], ["O", 0.8811, 0.9318, 0.4941], ["O", 0.1371, 0.8469, 0.4737], ["N", 0.6931, 0.458, 0.4141], ["O", 0.6029, 0.9044, 0.5391], ["N", 0.8879, 0.891, 0.6864], ["Al", 0.1343, 0.6631, 0.7218], ["Al", 0.2759, 0.6029, 0.2562], ["Al", 0.8392, 0.5203, 0.6653], ["Al", 0.9917, 0.4143, 0.5168], ["O", 0.0914, 0.2287, 0.7429], ["O", 0.6219, 0.9097, 0.7446], ["Al", 0.817, 0.6574, 0.5618], ["O", 0.3439, 0.6668, 0.1976], ["N", 0.1018, 0.1101, 0.8507], ["O", 0.517, 0.5244, 0.6394], ["O", 0.214, 0.4033, 0.823], ["O", 0.1215, 0.2613, 0.3301], ["Al", 0.1234, 0.4973, 0.8111], ["O", 0.2033, 0.1879, 0.4909], ["Al", 0.8444, 0.234, 0.66], ["Al", 0.0924, 0.4977, 0.6296], ["Al", 0.5919, 0.7158, 0.7882], ["O", 0.768, 0.3365, 0.6812], ["Al", 0.689, 0.9865, 0.5971], ["Al", 0.557, 0.4083, 0.6014], ["O", 0.5851, 0.6815, 0.7205], ["Al", 0.319, 0.4584, 0.5429], ["Al", 0.7784, 0.2901, 0.8338], ["O", 0.2848, 0.9386, 0.8185], ["Al", 0.1194, 0.911, 0.2903], ["Al", 0.4948, 0.9419, 0.4328], ["Al", 0.2116, 0.7602, 0.3311], ["H", 0.5646, 0.1396, 0.2578], ["H", 0.1173, 0.1597, 0.2216], ["H", 0.2936, 0.0599, 0.2359], ["H", 0.4201, 0.7621, 0.1982], ["H", 0.9151, 0.7233, 0.8759], ["H", 0.7688, 0.1334, 0.9061], ["H", 0.6483, 0.1779, 0.9142], ["H", 0.1187, 0.1395, 0.888]]}, "structure_after_r2scan": {"lattice_angstrom": [[11.0, 0.0, 0.0], [-5.5, 9.526, 0.0], [0.0, 0.0, 26.284]], "sites_fractional": [["Mo", 0.1368, 0.6423, 0.0284], ["S", 0.8032, 0.3095, 0.9689], ["S", 0.8032, 0.3094, 0.0878], ["Mo", 0.3035, 0.9755, 0.0284], ["S", 0.9697, 0.6418, 0.969], ["S", 0.9698, 0.6423, 0.0877], ["Mo", 0.1365, 0.1425, 0.0285], ["S", 0.8032, 0.8095, 0.9687], ["S", 0.8033, 0.8088, 0.0876], ["Mo", 0.303, 0.4757, 0.0284], ["S", 0.969, 0.1428, 0.9692], ["S", 0.97, 0.1428, 0.088], ["Mo", 0.4692, 0.8081, 0.0286], ["S", 0.1366, 0.4759, 0.9688], ["S", 0.1367, 0.4758, 0.088], ["Mo", 0.4699, 0.3092, 0.0281], ["S", 0.1376, 0.9761, 0.9693], ["S", 0.1366, 0.9757, 0.0879], ["Mo", 0.6362, 0.6422, 0.0281], ["S", 0.3033, 0.3094, 0.9689], ["S", 0.3032, 0.309, 0.0878], ["Mo", 0.8033, 0.9758, 0.0285], ["S", 0.4694, 0.6421, 0.9688], ["S", 0.4699, 0.6417, 0.0879], ["Mo", 0.6366, 0.1425, 0.0283], ["S", 0.3034, 0.8089, 0.9688], ["S", 0.3028, 0.8087, 0.088], ["Mo", 0.8026, 0.4756, 0.0282], ["S", 0.4699, 0.1421, 0.9687], ["S", 0.47, 0.1427, 0.0877], ["Mo", 0.9703, 0.8093, 0.0282], ["S", 0.6361, 0.4759, 0.9687], ["S", 0.6361, 0.4757, 0.0876], ["Mo", 0.97, 0.3096, 0.0284], ["S", 0.6355, 0.9743, 0.9697], ["S", 0.6364, 0.9756, 0.088], ["O", 0.7404, 0.1774, 0.6094], ["Al", 0.4261, 0.7888, 0.5409], ["O", 0.7806, 0.6037, 0.7098], ["N", 0.098, 0.6088, 0.3673], ["Al", 0.4467, 0.6368, 0.4469], ["O", 0.3534, 0.7486, 0.3025], ["O", 0.9998, 0.2037, 0.4613], ["O", 0.8746, 0.3195, 0.4046], ["Al", 0.8894, 0.7656, 0.7405], ["O", 0.1786, 0.6819, 0.8307], ["O", 0.6282, 0.7208, 0.4643], ["O", 0.0478, 0.6095, 0.6711], ["O", 0.204, 0.0383, 0.2483], ["Al", 0.7554, 0.3379, 0.5804], ["O", 0.5164, 0.077, 0.7036], ["O", 0.088, 0.7394, 0.2861], ["Al", 0.1739, 0.8958, 0.5509], ["Al", 0.7543, 0.3732, 0.3732], ["O", 0.7156, 0.3998, 0.8482], ["Al", 0.0127, 0.0999, 0.7006], ["O", 0.2786, 0.5577, 0.6598], ["Al", 0.4663, 0.6579, 0.6394], ["O", 0.4305, 0.6257, 0.3804], ["Al", 0.0394, 0.066, 0.4736], ["Al", 0.3635, 0.412, 0.8012], ["Al", 0.5029, 0.7798, 0.3402], ["O", 0.187, 0.428, 0.4143], ["O", 0.8012, 0.7972, 0.798], ["O", 0.4906, 0.2897, 0.4732], ["O", 0.2632, 0.7922, 0.5517], ["O", 0.8253, 0.4375, 0.3149], ["O", 0.9919, 0.9482, 0.3193], ["Al", 0.4935, 0.914, 0.7079], ["O", 0.9711, 0.3503, 0.8317], ["O", 0.3953, 0.0205, 0.4454], ["Al", 0.3795, 0.2254, 0.5258], ["O", 0.5428, 0.537, 0.817], ["O", 0.1545, 0.1381, 0.6588], ["Al", 0.1321, 0.3404, 0.2754], ["Al", 0.1903, 0.3381, 0.4698], ["Al", 0.3026, 0.4368, 0.3591], ["O", 0.5708, 0.2232, 0.3714], ["O", 0.8116, 0.3514, 0.5143], ["Al", 0.7116, 0.8712, 0.7027], ["Al", 0.0577, 0.2325, 0.8167], ["O", 0.044, 0.3409, 0.6678], ["Al", 0.7537, 0.0844, 0.7776], ["O", 0.3736, 0.3461, 0.5769], ["Al", 0.9994, 0.5531, 0.3054], ["O", 0.0277, 0.718, 0.7593], ["Al", 0.2097, 0.7334, 0.4826], ["O", 0.7229, 0.2301, 0.7702], ["Al", 0.7149, 0.8921, 0.4928], ["Al", 0.1133, 0.8108, 0.8163], ["N", 0.5701, 0.8551, 0.6542], ["O", 0.3263, 0.8019, 0.7403], ["O", 0.3695, 0.4425, 0.7352], ["O", 0.8934, 0.0698, 0.8077], ["O", 0.3096, 0.4802, 0.2915], ["O", 0.5819, 0.3113, 0.5563], ["Al", 0.2273, 0.9704, 0.4206], ["N", 0.3939, 0.7667, 0.4709], ["O", 0.0972, 0.9621, 0.7861], ["O", 0.8721, 0.0391, 0.6139], ["O", 0.6642, 0.8163, 0.3203], ["Al", 0.9037, 0.8978, 0.6202], ["O", 0.4851, 0.0719, 0.2775], ["Al", 0.0547, 0.4754, 0.4112], ["N", 0.2583, 0.9465, 0.3519], ["O", 0.995, 0.8138, 0.8627], ["Al", 0.2509, 0.0895, 0.8221], ["O", 0.0741, 0.5548, 0.4758], ["O", 0.4785, 0.2735, 0.6538], ["O", 0.3739, 0.4808, 0.4845], ["O", 0.1176, 0.0488, 0.4155], ["O", 0.0079, 0.8266, 0.5826], ["O", 0.1464, 0.5188, 0.7512], ["Al", 0.4582, 0.054, 0.3424], ["N", 0.7054, 0.1094, 0.8528], ["O", 0.3927, 0.2666, 0.8184], ["Al", 0.1985, 0.4106, 0.7131], ["O", 0.8396, 0.1063, 0.7096], ["O", 0.29, 0.0745, 0.5708], ["O", 0.093, 0.2344, 0.2238], ["Al", 0.3569, 0.8119, 0.8107], ["O", 0.5849, 0.3787, 0.7459], ["Al", 0.8485, 0.1495, 0.4219], ["Al", 0.6208, 0.2522, 0.7167], ["O", 0.5074, 0.9303, 0.3714], ["O", 0.4095, 0.6387, 0.5734], ["Al", 0.5661, 0.5179, 0.7124], ["O", 0.1473, 0.3964, 0.5314], ["Al", 0.0551, 0.098, 0.3596], ["O", 0.3806, 0.3462, 0.3828], ["Al", 0.6801, 0.4015, 0.4908], ["Al", 0.9562, 0.9496, 0.8274], ["O", 0.7695, 0.5945, 0.5066], ["N", 0.7668, 0.5063, 0.6078], ["Al", 0.8187, 0.8676, 0.351], ["O", 0.4703, 0.7499, 0.8247], ["Al", 0.7469, 0.6468, 0.442], ["Al", 0.3083, 0.1866, 0.6275], ["O", 0.8791, 0.0466, 0.3781], ["O", 0.6888, 0.0182, 0.4533], ["Al", 0.5841, 0.3965, 0.8131], ["Al", 0.5122, 0.3275, 0.4074], ["O", 0.8387, 0.7703, 0.3976], ["O", 0.0906, 0.4825, 0.2676], ["O", 0.75, 0.7605, 0.5939], ["O", 0.9823, 0.4524, 0.588], ["O", 0.888, 0.9388, 0.5006], ["O", 0.147, 0.8578, 0.4806], ["N", 0.7005, 0.4644, 0.4208], ["O", 0.6106, 0.9097, 0.5455], ["N", 0.8976, 0.899, 0.6945], ["Al", 0.1434, 0.6701, 0.7287], ["Al", 0.2788, 0.6057, 0.2596], ["Al", 0.8535, 0.5306, 0.6689], ["Al", 0.9993, 0.4245, 0.5242], ["O", 0.1058, 0.24, 0.7492], ["O", 0.6248, 0.9205, 0.7538], ["Al", 0.8238, 0.6674, 0.5681], ["O", 0.3263, 0.6514, 0.1975], ["N", 0.1145, 0.1189, 0.8564], ["O", 0.5298, 0.5376, 0.6469], ["O", 0.2207, 0.4098, 0.8306], ["O", 0.1284, 0.2655, 0.3353], ["Al", 0.1324, 0.5049, 0.8182], ["O", 0.2112, 0.1942, 0.4975], ["Al", 0.8572, 0.235, 0.6646], ["Al", 0.1038, 0.5042, 0.6369], ["Al", 0.6025, 0.7211, 0.7971], ["O", 0.7898, 0.349, 0.6833], ["Al", 0.6963, 0.9918, 0.6038], ["Al", 0.5644, 0.4149, 0.6099], ["O", 0.6034, 0.6923, 0.73], ["Al", 0.3264, 0.4663, 0.549], ["Al", 0.7883, 0.2991, 0.832], ["O", 0.3001, 0.9471, 0.8262], ["Al", 0.1252, 0.9163, 0.2962], ["Al", 0.5016, 0.9469, 0.4382], ["Al", 0.2198, 0.7662, 0.3361], ["H", 0.5704, 0.1495, 0.2649], ["H", 0.1225, 0.1648, 0.2257], ["H", 0.3019, 0.0676, 0.2435], ["H", 0.4025, 0.7441, 0.1907], ["H", 0.9292, 0.7346, 0.8827], ["H", 0.7538, 0.0807, 0.8789], ["H", 0.6089, 0.0796, 0.868], ["H", 0.1325, 0.1526, 0.893]]}, "definitions": "The barrier for holes is the channel's valence edge less the insulator's, and that for electrons is the insulator's conduction edge less the channel's. By our own rule, the glass's valence edge passes over one filled level for every 20 anions, which in oxides usually puts it 0.2 to 0.7 eV under the highest, and with nitrogen can put it further. Its conduction edge passes over up to as many empty levels that are spread over fewer than ten atoms.", "run_times": ["r²SCAN and HSE06 on the channel in our DFT code, 2 runs (3 to 12 atoms): 8 to 30 s each on 16 vCPUs (AMD EPYC, Intel Xeon).", "melt, quench and vibrations of the glass with PET-MAD, 6 runs (124 atoms): 1,336 to 3,092 s each on 4 vCPUs (AMD EPYC, Intel Xeon).", "r²SCAN relaxation of the glass in our DFT code, 6 runs (124 atoms): 96 to 401 s each on 16 vCPUs (AMD EPYC, Intel Xeon).", "levels of the glass in our DFT code, once with HSE06 and twice with dielectric-dependent PBE0, 6 runs (124 atoms): 102 to 258 s each on 16 vCPUs (AMD EPYC, Intel Xeon).", "melt and quench of the film with PET-MAD, 16 runs (150 atoms): 2,369 to 3,642 s each on 4 vCPUs (AMD EPYC).", "relaxation of the sheet on the film with PET-MAD and D3, 16 runs (186 atoms): 298 to 950 s each on 4 vCPUs (AMD EPYC, Intel Xeon).", "r²SCAN+rVV10 relaxation of the stack in our DFT code, 16 runs (186 atoms): 62 to 289 s each on 16 vCPUs (AMD EPYC, Intel Xeon)."]}